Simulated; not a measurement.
{"formula": "Ti3Fe2Co", "space_group": "P4/mmm", "property": "relaxed structure and formation energy", "method": {"name": "r²SCAN", "program": "dft", "known_error": "On magnetic metals in our tests, it missed measured formation enthalpies by 0.08 eV per atom and volumes by 2% on average. Its competing phases and elements may have used any of our builds. Put on one zero, their energies agreed within 0.13 meV per atom in nine of ten, but about one magnetic run in fifty ended in another state."}, "notes": ["A learned potential took the relaxation's first steps, and DFT finished it. No distortion of lower symmetry was looked for, except any that an order of spins or orbitals brings, so the crystal may be unstable against one.", "The hull is built from a list of measured and predicted phases of these elements, in the same method. Most of those were relaxed by a learned potential and then loosely by DFT, which in a few left the potential's cell as it was.", "In our tests the cohesive energies of 22 transition metals missed by 0.4 eV per atom on average, and a compound carries its elements' errors in proportion.", "The states at the Fermi level are averaged over about 0.1 eV.", "A label such as Ti1 counts that element's sites, in the structure's order.", "The formation energy is relative to ω-Ti (lower in r²SCAN than its usual form), ferromagnetic bcc Fe and ferromagnetic fcc Co (lower in r²SCAN than its usual form).", "Our list of phases has no other structure of this formula, so none was compared.", "r²SCAN puts the magnetic metals Cr, Fe and Co too low in energy beside many of their compounds, so one that has been made can seem unstable, most of all where that element is among its competing phases. In our tests, the formation energies of CoSb, Co₂P, Zr₂Co, HfCo₂, FeGe, FeSi and Cr₃Si lay about 0.1 to 0.2 eV per atom above measured ones, but those of Pt's alloys with Cr or Fe (CrPt₃, FePt, FePt₃ and Fe₃Pt) lay about as far below.", "r²SCAN can give a metal moments that are too large, or that the real one lacks, and can choose the wrong order."], "values": {"formation_energy_eV_per_atom": -0.285, "energy_above_hull_meV_per_atom": 7, "cohesive_energy_eV_per_atom": 4.97, "band_gap_eV": 0.0, "states_at_fermi_level_per_eV_per_atom": 0.48, "unenhanced_sommerfeld_coefficient_mJ_per_K2_per_mol_of_atoms": 1.12, "density_g_per_cm3": 6.61, "volume_Å3_per_atom": 13.15, "magnetic_order": "ferrimagnetic", "kind_of_order_is_decided_in_this_method": true, "net_moment_μB_per_formula_unit": 1.05, "dimensions_of_bonding": 3, "is_polar": false, "nearest_neighbours_Å": {"Ti–Fe": 2.55, "Ti–Co": 2.59}, "neighbours": {"Ti1": "8 Fe at 2.58 Å and 6 Ti (2 at 2.96 and 4 at 2.97 Å)", "Ti2": "4 Fe at 2.55 Å, 4 Co at 2.59 Å and 6 Ti (1 at 2.96, 4 at 2.97 and 1 at 3.04 Å)", "Fe": "8 Ti (4 at 2.55 and 4 at 2.58 Å), 5 Fe (4 at 2.97 and 1 at 3.00 Å) and 1 Co at 2.98 Å", "Co": "8 Ti at 2.59 Å, 4 Co at 2.97 Å and 2 Fe at 2.98 Å"}, "lowest_mixture_of_other_formulas": [{"formula": "Ti2FeCo", "space_group": "Fm-3m", "share_of_atoms": 0.667, "formation_energy_eV_per_atom": -0.324, "structure_is_from": "the Materials Project"}, {"formula": "TiFe", "space_group": "Pm-3m", "share_of_atoms": 0.333, "formation_energy_eV_per_atom": -0.228, "structure_is_from": "the Materials Project"}], "energy_above_that_mixture_meV_per_atom": 7}, "structure": {"cell": {"a": 2.968, "c": 8.956}, "sites": [["Ti", "1a", 0, 0, 0], ["Ti", "2g", 0, 0, 0.3301], ["Fe", "2h", 0.5, 0.5, 0.1677], ["Co", "1d", 0.5, 0.5, 0.5]], "relaxed_in": "r²SCAN", "before_relaxation": {"source": "a calculated one from the Alexandria database", "space_group": "P4/mmm", "cell": {"a": 2.965, "c": 8.834}, "sites": [["Ti", "1a", 0, 0, 0], ["Ti", "2g", 0, 0, 0.3323], ["Fe", "2h", 0.5, 0.5, 0.1678], ["Co", "1d", 0.5, 0.5, 0.5]]}}, "notes_on_the_results": {"notes": ["The relaxed crystal is itself among the listed phases, one from Alexandria."]}, "run_times": {"relaxation_and_ground_state": ["The learned potential PET-OMat, first guess at the structure, which DFT may not use (6 atoms): 10 s on 4 vCPUs (AMD EPYC).", "r²SCAN single point, 3 runs (6 atoms, spin-polarised): from 18 s (128 k-points) to 29 s (588 k-points, light settings) on 4 vCPUs (AMD EPYC), summing to 76 s.", "r²SCAN relaxation, 3 runs (6 atoms, spin-polarised): from 10 s (486 k-points, 5 steps) to 14 s (432 k-points, 9 steps) on 16 vCPUs (AMD EPYC), summing to 36 s.", "r²SCAN single point, 33 runs: from 7 s (6 atoms, 588 k-points, light settings) to 65 s (12 atoms, 400 k-points, spin-polarised, light settings) on 4 vCPUs (AMD EPYC), summing to 15 min.", "r²SCAN single point, 13 runs (12 atoms, spin-polarised, light settings): from 8 s (294 k-points) to 18 s (400 k-points) on 16 vCPUs (AMD EPYC), summing to 2.9 min.", "r²SCAN single point with band energies (6 atoms, 1,152 k-points, bands at 247 k-points, spin-polarised): 19 s on 16 vCPUs (AMD EPYC).", "Together these used 2.1 vCPU-hours."]}}